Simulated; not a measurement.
{"formula": "LaSb5O12", "space_group": "R-3m", "property": "band gap", "method": {"name": "HSE06, without phonons or spin–orbit coupling, but for the values that name the coupling", "program": "dft"}, "notes": ["The change that spin–orbit coupling makes to the gap is from HSE06 made self-consistent with it.", "Coordinates of k are in the reciprocal axes of the conventional cell."], "values": {"band_gap_eV": 4.7, "gap_type": "indirect", "valence_top_at": "zone-boundary point k = (0, 0.5, 1)", "conduction_bottom_at": "zone-boundary point k = (0.5, 0, 0.5)", "least_direct_gap_eV": 4.95, "least_direct_gap_at": "zone-boundary point k = (0.5, 0, 0.5)", "band_gap_with_spin_orbit_eV": 4.69, "least_direct_gap_with_spin_orbit_eV": 4.94}, "structure": {"cell": {"a": 7.307, "c": 16.551}, "sites": [["La", "3a", 0, 0, 0], ["Sb", "6c", 0, 0, 0.3476], ["Sb", "9d", 0.5, 0, 0.5], ["O", "18h", 0.1247, 0.8753, 0.1338], ["O", "18h", 0.1317, 0.8683, 0.7167]], "relaxed_in": "r²SCAN", "starting_structure": "a measured one from the Crystallography Open Database"}, "ground_state": {"method": "r²SCAN", "program": "dft", "energy_above_hull_meV_per_atom": 0, "band_gap_eV": 3.91, "band_gap_with_spin_orbit_eV": 3.9, "magnetic_order": "none"}, "notes_on_the_results": {"on_the_method": {"known_error": "In our tests on crystals other than halides to which it gave 4 to 6 eV, HSE06 missed 14 measured band gaps by 0.4 eV on average, nearly always too narrow, and 28 edges of absorption by as much, either way."}}, "run_times": {"this_property": ["HSE06 single point with band energies, 2 runs (18 atoms): 13 s (16 k-points, bands at 1 k-point) and 78 s (3×3×3 k-mesh, bands at 5 k-points) on 16 vCPUs (AMD EPYC).", "HSE06+SOC single point with band energies (18 atoms, 16 k-points, bands at 1 k-point): 92 s on 16 vCPUs (AMD EPYC).", "Together these used 49 vCPU-minutes."]}}